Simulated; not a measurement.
{"formula": "CsNaN4", "space_group": "I4_1/amd", "property": "band gap", "method": {"name": "HSE06, without phonons or spin–orbit coupling", "program": "dft", "known_error": "In our tests HSE06 left no gap in two magnets that are measured to have one of about 1 eV or more."}, "notes": ["The calculation keeps the crystal's symmetry, so it could miss a gap that needs orbitals or charges to order, or atoms to pair.", "The remaining notes are on the crystal's structure and ground state.", "r²SCAN can give a metal moments that are too large, or that the real one lacks, and can choose the wrong order."], "values": {"band_gap_eV": 0.0, "sizes_of_the_largest_moments_within_atomic_spheres_μB": {"N": 0.12}}, "structure": {"origin_choice": 2, "cell": {"a": 6.166, "c": 12.078}, "sites": [["Cs", "4a", 0, 0.75, 0.125], ["Na", "4b", 0, 0.25, 0.375], ["N", "16h", 0, 0.1552, 0.6075]], "relaxed_in": "r²SCAN", "starting_structure": "a calculated one from the Alexandria database"}, "ground_state": {"method": "r²SCAN", "program": "dft", "energy_above_hull_meV_per_atom": 42, "band_gap_eV": 0.0, "magnetic_order": "ferromagnetic", "kind_of_order_is_decided_in_this_method": false}, "notes_on_the_results": {"notes": ["Neither spin has a gap at the Fermi level in HSE06."]}, "run_times": {"this_property": ["HSE06 single point with band energies (12 atoms, 75 k-points, bands at 6 k-points, spin-polarised): 59 s on 16 vCPUs (Intel Xeon)."]}}